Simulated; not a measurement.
{"material": "amorphous SiO₂/largely crystalline HfO₂ with an oxide layer of 75% Sr and 25% Mo", "family": "dipole layers between amorphous silica and largely crystalline hafnia", "design": {"dopant": "Sr", "codopant": "Mo", "share": 25}, "added_cations_1e14_per_cm2": {"Mo": 1.81, "Sr": 5.44}, "method": "Learned potentials made this structure. NEP89 quenched the two films, and PET-MAD relaxed them, and then, with every mass set to 25 u, melted the middle of the stack at 5000 K, held it at 3200 K for 4.5 ps, cooled it to 1400 K in 9 ps and then to 100 K, and relaxed it. r²SCAN at 500 eV (PAW, Γ point, dipole correction) then relaxed it for up to 12 steps, towards 0.12 eV/Å. Atoms tagged 0 stayed where the potentials put them, and those tagged 2 moved as one body. The undoped stacks' and crystalline oxides' values were calculated beforehand in the DFT code, with the same PAW files. A threshold shift is the vacuum step of a blank, which is the same stack with a layer of HfO₂, less this stack's.", "check_against_measurements": "This method missed its check: for six elements, differences between mean shifts were 0.32 V off, where 0.25 was allowed and predicting no change gives 0.44. That supports a large change's direction, and not its size. The other quantities are unchecked. No measured shift was compared for Mo. Measured with Sr alone, in other stacks: the most negative of five caps of unknown dose (Kirsch et al., Applied Physics Letters, 2008), whose shifts were 0.25 to 0.6 V in size (Sivasubramani et al., VLSI Symposium 2007).", "limits": "There is no silicon channel, gate metal or fixed charge, and the layer was put at the interface by hand. The potentials have no explicit long-range electrostatics. PET-MAD's energies favour large dipoles more than r²SCAN's do, so it probably exaggerates differences between layers. The slab's free faces can set its gap. The melt's height is fixed by an assumed volume for each oxide, which the added thickness mostly repeats.", "note": "This is one small glass. Its step scatters from glass to glass by 0.6 to 1.2 V, depending on the layer, so only the mean of many is a prediction. A state's shares are as the DFT code divides it among the atoms, and another division would give other shares.", "zero_of_the_shifts": "The blank only adds HfO₂ to HfO₂, which should shift nothing, yet its vacuum step lies 0.26 ± 0.05 V from that of the stack with no layer, for an unknown cause. So the zero of these shifts is unsure by about that much, and those from the blank were mostly more negative than the measured ones.", "threshold_shift_of_all_cells_V": {"mean": -0.851, "standard_error": 0.081, "cells": 127, "mean_from_the_stack_with_no_layer": -0.588}, "r2SCAN": {"vacuum_step_hafnia_less_silica_eV": 1.583, "slab_gap_eV": 2.259, "highest_filled_state_shares": {"O": 0.94, "Si": 0.0, "Hf": 0.05, "Mo": 0.0, "Sr": 0.01}, "lowest_empty_state_shares": {"O": 0.39, "Si": 0.01, "Hf": 0.01, "Mo": 0.57, "Sr": 0.02}, "threshold_shift_V": -2.037, "largest_force_left_eV_per_angstrom": 0.557, "dopants": {"Mo": {"effective_coordination_number": 4.02, "oxygen_bond_angstrom": 1.789, "share_of_its_oxygens_on_Si": 0.22, "share_of_its_oxygens_on_Hf": 0.22}, "Sr": {"effective_coordination_number": 5.38, "oxygen_bond_angstrom": 2.505, "share_of_its_oxygens_on_Si": 0.24, "share_of_its_oxygens_on_Hf": 0.66}}, "Si_O_Si_bridges": 45, "oxygens_on_one_Si": 6, "O_O_bonds": 0}, "structure_from_the_learned_potentials": {"cell_angstrom": [10.5, 10.5, 30.0], "elements": "O O Si Si Si O O O Si O O Si O O Si O Si O Si Si O O O O O Si O Si O O O O Si O Si Si O O Si O O O O Si O O O O O O Si O O Si O O O O O O Si O Si O Si Si O O O Si Si O O O O O O O Hf O O Hf O Hf O Hf Hf O Hf O Hf Hf O O Hf O O O Hf O O O O O O Hf O O Hf O O Hf O O Hf O Hf O Hf O Hf Hf Hf O Hf O Hf O O O Hf O O O O O O O O O Hf O O Hf Mo O Sr O Sr O O O O Sr O O O O Sr Sr O Sr Mo O", "tags": "11100011100110011011101000011110000000100010011110101111001111101011100022111121112122111221121122212221122111211111211112212211121212112211111211111111111111111111", "positions_angstrom": [[5.008, 9.122, 10.707], [9.606, 0.867, 10.9], [0.614, 6.406, 11.083], [5.177, 0.056, 7.046], [10.236, 8.836, 7.432], [8.065, 0.122, 8.746], [2.842, 3.669, 12.496], [1.893, 10.124, 10.485], [6.237, 1.314, 12.583], [1.141, 4.42, 7.826], [4.697, 5.555, 5.866], [1.49, 3.302, 11.717], [6.314, 0.022, 13.443], [2.021, 5.082, 5.461], [1.091, 3.98, 6.26], [1.36, 7.708, 11.697], [3.867, 8.228, 13.687], [6.965, 6.523, 7.009], [9.151, 10.153, 9.872], [4.787, 5.007, 9.664], [1.049, 6.361, 9.531], [5.476, 10.496, 8.609], [8.022, 6.874, 9.373], [4.266, 1.364, 6.647], [8.49, 2.088, 7.017], [3.159, 6.142, 5.992], [2.283, 10.496, 5.676], [5.236, 0.138, 10.172], [0.768, 4.799, 11.549], [1.705, 2.4, 10.389], [5.051, 6.558, 10.033], [9.384, 10.019, 6.636], [2.674, 8.983, 6.19], [4.204, 9.258, 6.767], [2.622, 1.268, 6.66], [8.585, 3.684, 6.673], [8.774, 4.814, 7.853], [2.877, 6.382, 7.579], [2.404, 1.025, 9.821], [6.706, 0.15, 6.44], [2.934, 7.616, 5.308], [1.292, 8.655, 7.021], [9.152, 0.829, 13.75], [8.154, 0.487, 7.167], [1.854, 2.555, 6.081], [8.636, 9.06, 10.93], [3.18, 4.736, 9.543], [4.855, 8.523, 14.871], [5.126, 4.067, 10.96], [9.471, 7.399, 7.24], [4.493, 3.618, 12.416], [7.084, 4.106, 6.082], [6.899, 7.527, 11.652], [10.143, 0.883, 12.51], [6.395, 0.929, 10.97], [4.464, 7.255, 12.513], [10.009, 3.853, 5.827], [5.543, 4.683, 8.229], [3.1, 9.408, 12.811], [9.505, 6.572, 11.396], [8.267, 7.506, 10.831], [4.927, 4.482, 13.721], [1.779, 9.303, 11.891], [2.164, 1.002, 8.219], [5.341, 7.628, 11.22], [2.068, 5.464, 8.642], [0.38, 2.412, 12.553], [3.938, 1.111, 10.259], [4.771, 2.064, 12.722], [8.352, 6.4, 7.872], [6.032, 5.204, 6.756], [10.206, 9.215, 9.013], [9.45, 3.254, 23.048], [1.944, 10.115, 22.429], [9.587, 10.115, 18.93], [6.652, 9.625, 20.11], [7.193, 9.046, 17.412], [2.654, 3.04, 18.843], [3.387, 8.515, 22.878], [10.461, 3.083, 18.932], [7.776, 4.232, 21.159], [8.289, 8.425, 19.098], [10.029, 8.598, 24.692], [5.889, 3.69, 21.67], [1.975, 1.52, 24.354], [3.156, 1.478, 22.691], [2.721, 8.436, 19.169], [5.042, 5.668, 21.808], [6.136, 3.544, 17.938], [4.204, 3.297, 22.844], [8.762, 1.335, 22.843], [0.219, 10.285, 20.572], [2.708, 4.778, 20.745], [6.886, 4.671, 23.588], [5.953, 10.481, 21.811], [9.731, 2.655, 16.027], [9.841, 6.948, 22.807], [7.288, 7.661, 24.619], [6.012, 6.535, 23.667], [1.045, 9.739, 15.581], [9.955, 10.09, 22.552], [1.58, 3.47, 22.554], [2.056, 8.566, 24.508], [6.851, 1.873, 22.102], [0.6, 10.091, 12.664], [0.701, 6.841, 24.268], [1.798, 6.73, 22.569], [7.246, 1.828, 19.005], [5.54, 7.274, 20.608], [6.855, 7.012, 19.222], [1.968, 4.945, 24.577], [3.466, 1.209, 19.209], [7.312, 0.894, 16.288], [4.796, 4.904, 17.308], [6.329, 0.279, 18.055], [4.207, 6.899, 19.077], [8.795, 5.158, 22.808], [9.563, 1.585, 20.99], [1.272, 3.417, 20.494], [4.442, 9.955, 18.466], [0.115, 6.855, 20.521], [3.098, 5.091, 22.868], [0.587, 3.303, 24.248], [6.526, 3.535, 15.636], [8.458, 8.458, 23.214], [9.971, 1.338, 24.536], [3.142, 5.121, 18.636], [10.25, 4.89, 21.015], [1.681, 6.558, 19.167], [7.454, 10.251, 23.212], [8.158, 2.201, 15.049], [9.991, 5.129, 24.589], [1.975, 1.55, 20.899], [5.472, 8.306, 22.43], [7.455, 6.84, 22.164], [3.784, 8.576, 20.86], [4.017, 6.681, 23.929], [4.383, 10.439, 23.116], [1.873, 10.436, 18.906], [9.194, 8.492, 20.929], [8.635, 3.102, 19.746], [4.574, 1.254, 20.889], [2.656, 8.04, 17.086], [0.763, 10.188, 24.142], [6.882, 4.925, 14.263], [0.055, 7.175, 15.906], [8.729, 3.922, 11.766], [5.372, 3.873, 19.758], [3.626, 3.619, 15.661], [2.121, 4.927, 16.951], [2.511, 7.429, 14.307], [1.213, 8.563, 20.504], [6.898, 6.452, 15.119], [10.137, 4.934, 17.103], [7.017, 5.283, 12.551], [4.9, 1.865, 17.685], [7.282, 2.502, 12.988], [8.603, 4.327, 14.314], [5.401, 7.34, 17.026], [7.363, 9.198, 14.884], [9.585, 6.938, 18.827], [0.158, 0.958, 17.301], [1.519, 8.08, 15.726], [7.986, 4.228, 18.204]]}, "structure_after_r2SCAN": {"cell_angstrom": [10.5, 10.5, 30.0], "elements": "O O Si Si Si O O O Si O O Si O O Si O Si O Si Si O O O O O Si O Si O O O O Si O Si Si O O Si O O O O Si O O O O O O Si O O Si O O O O O O Si O Si O Si Si O O O Si Si O O O O O O O Hf O O Hf O Hf O Hf Hf O Hf O Hf Hf O O Hf O O O Hf O O O O O O Hf O O Hf O O Hf O O Hf O Hf O Hf O Hf Hf Hf O Hf O Hf O O O Hf O O O O O O O O O Hf O O Hf Mo O Sr O Sr O O O O Sr O O O O Sr Sr O Sr Mo O", "tags": "11100011100110011011101000011110000000100010011110101111001111101011100022111121112122111221121122212221122111211111211112212211121212112211111211111111111111111111", "positions_angstrom": [[4.908, 9.024, 10.654], [9.698, 0.834, 10.792], [0.568, 6.387, 11.061], [5.177, 0.056, 7.046], [10.236, 8.836, 7.432], [8.065, 0.122, 8.746], [2.828, 3.641, 12.418], [1.925, 10.073, 10.467], [6.171, 1.281, 12.63], [1.141, 4.42, 7.826], [4.697, 5.555, 5.866], [1.478, 3.288, 11.665], [6.458, 0.239, 13.791], [2.021, 5.082, 5.461], [1.091, 3.98, 6.26], [1.26, 7.716, 11.653], [3.711, 7.935, 13.636], [6.965, 6.523, 7.009], [9.144, 10.128, 9.862], [4.783, 4.944, 9.671], [1.033, 6.354, 9.513], [5.476, 10.496, 8.609], [8.006, 6.884, 9.358], [4.266, 1.364, 6.647], [8.49, 2.088, 7.017], [3.159, 6.142, 5.992], [2.283, 10.496, 5.676], [5.19, 0.05, 10.181], [0.748, 4.787, 11.51], [1.692, 2.375, 10.343], [5.065, 6.503, 9.956], [9.384, 10.019, 6.636], [2.674, 8.983, 6.19], [4.204, 9.258, 6.767], [2.622, 1.268, 6.66], [8.585, 3.684, 6.673], [8.774, 4.814, 7.853], [2.877, 6.382, 7.579], [2.394, 0.995, 9.824], [6.706, 0.15, 6.44], [2.934, 7.616, 5.308], [1.292, 8.655, 7.021], [9.01, 0.788, 13.465], [8.154, 0.487, 7.167], [1.854, 2.555, 6.081], [8.598, 9.036, 10.909], [3.171, 4.709, 9.525], [4.7, 8.212, 14.816], [5.12, 4.018, 10.97], [9.471, 7.399, 7.24], [4.469, 3.51, 12.417], [7.084, 4.106, 6.082], [6.84, 7.474, 11.635], [10.146, 0.876, 12.412], [6.352, 0.685, 11.09], [4.36, 7.076, 12.396], [10.009, 3.853, 5.827], [5.543, 4.683, 8.229], [3.053, 9.228, 12.84], [9.457, 6.543, 11.394], [8.224, 7.483, 10.834], [4.868, 4.271, 13.773], [1.76, 9.272, 11.886], [2.164, 1.002, 8.219], [5.281, 7.539, 11.174], [2.068, 5.464, 8.642], [0.383, 2.4, 12.504], [3.937, 1.076, 10.23], [4.642, 1.911, 12.658], [8.352, 6.4, 7.872], [6.032, 5.204, 6.756], [10.206, 9.215, 9.013], [9.133, 2.39, 22.974], [1.627, 9.25, 22.355], [9.4, 9.348, 18.989], [6.493, 9.134, 19.997], [6.971, 8.414, 17.346], [2.405, 2.192, 18.781], [3.069, 7.65, 22.804], [10.25, 2.301, 18.819], [7.428, 3.414, 21.12], [8.029, 7.734, 19.071], [9.711, 7.734, 24.619], [5.58, 2.817, 21.627], [1.657, 0.655, 24.28], [2.838, 0.614, 22.617], [2.291, 7.515, 19.152], [4.698, 4.771, 21.785], [5.925, 2.879, 17.96], [3.886, 2.432, 22.77], [8.444, 0.471, 22.77], [0.136, 9.646, 20.573], [2.398, 3.957, 20.666], [6.568, 3.806, 23.515], [5.66, 9.664, 21.76], [9.501, 2.008, 15.939], [9.524, 6.084, 22.733], [6.97, 6.797, 24.545], [5.695, 5.67, 23.594], [0.614, 9.021, 15.532], [9.638, 9.225, 22.479], [1.262, 2.606, 22.481], [1.738, 7.702, 24.434], [6.531, 1.026, 22.099], [0.663, 10.151, 12.661], [0.384, 5.976, 24.194], [1.481, 5.866, 22.495], [7.017, 1.237, 19.024], [5.163, 6.339, 20.585], [6.461, 6.426, 19.178], [1.65, 4.081, 24.503], [3.238, 0.374, 19.1], [7.301, 0.302, 16.378], [4.556, 4.188, 17.273], [6.153, -0.38, 18.106], [3.835, 6.066, 19.022], [8.477, 4.294, 22.735], [9.34, 0.823, 20.947], [1.0, 2.594, 20.423], [4.283, 9.227, 18.343], [-0.303, 6.047, 20.467], [2.781, 4.227, 22.795], [0.269, 2.438, 24.175], [6.341, 3.007, 15.613], [8.14, 7.593, 23.14], [9.653, 0.473, 24.462], [2.872, 4.265, 18.545], [9.884, 4.014, 20.866], [1.314, 5.691, 19.069], [7.137, 9.387, 23.138], [7.868, 1.65, 15.035], [9.674, 4.264, 24.515], [1.656, 0.68, 20.802], [5.154, 7.442, 22.357], [7.103, 5.94, 22.106], [3.441, 7.701, 20.784], [3.699, 5.817, 23.855], [4.065, 9.574, 23.042], [1.654, 9.567, 18.859], [8.694, 7.497, 20.926], [8.454, 2.448, 19.712], [4.271, 0.463, 20.825], [2.318, 7.323, 16.998], [0.445, 9.323, 24.068], [6.79, 4.599, 14.465], [-0.08, 6.34, 15.562], [8.81, 3.977, 12.166], [5.046, 3.187, 19.71], [3.571, 2.888, 15.573], [1.928, 4.069, 16.825], [2.384, 7.067, 14.13], [0.795, 7.727, 20.471], [6.703, 6.018, 15.468], [9.946, 4.238, 17.038], [7.031, 5.281, 12.85], [4.726, 1.165, 17.636], [7.104, 2.566, 12.92], [8.508, 4.056, 14.58], [5.046, 6.834, 17.112], [7.051, 8.731, 14.96], [9.278, 6.23, 18.706], [-0.213, 0.27, 17.281], [1.264, 7.418, 15.584], [7.772, 3.585, 18.208]]}, "run_times": ["melt and quench of 2 cells with the learned potential PET-MAD, 64 runs (164 atoms): 2,013 to 4,847 s each on 4 vCPUs (AMD EPYC, Intel Xeon).", "r²SCAN relaxation, 128 runs (164 atoms): 104 to 1,006 s each on 16 vCPUs (AMD EPYC, Intel Xeon).", "HSE06 single point, 4 runs (164 atoms): 482 to 941 s each on 16 vCPUs (AMD EPYC, Intel Xeon)."]}